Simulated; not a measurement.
{"formula": "Co2Se", "space_group": "Cmcm", "property": "optical response and colour of a metal", "method": {"name": "r²SCAN+rVV10", "program": "dft", "known_error": "In our tests on 21 metals, its reflectance near 633 nm missed the measured one by 4 percentage points in the median, but by 19 to 28 in copper, TiN and AuAl₂, and in an earlier test by 38 in VN."}, "notes": ["The spectrum is that of independent particles, without local fields or spin–orbit coupling. The free electrons' damping isn't calculated, but taken as 0.1 eV. The transitions between bands are smeared by 0.1 eV, and their lifetimes, which would smooth peaks and dips, are left out.", "A reflectance is a flat surface's at normal incidence, and the colour is that of its mirror reflection in daylight. They and ε are means over polarisations. The film is free-standing and has that mean ε, and the sunlight is AM1.5G. The sphere is far smaller than the wavelength, and a value for a range is a mean over photon energy.", "These are the figures of the magnetic order that is given, and can change much with that order. The plasma energy and colour can be far off if the moments are false. Local fields would change ε most for light polarised perpendicular to its layers.", "The lowest plasmon is taken as the first energy at which ε₁ rises through zero with an ε₂ under 2, or under 5 if that zero is sharp. The strongest peak of energy loss can lie far higher. Over 8 eV ε₁ often grazes zero, so the plasmon can be many eV wide, and another zero could have counted. Its energy hasn't been tested against measurement.", "The remaining notes are on the crystal's structure and ground state.", "r²SCAN+rVV10 can give a metal moments that are too large, or that the real one lacks, and can choose the wrong order.", "r²SCAN puts the magnetic metals Cr, Fe and Co too low in energy beside many of their compounds, so this crystal's energy above the hull may be too high."], "caution": "The crystal's structure or ground state is in some doubt; see the notes after the results.", "values": {"unscreened_plasma_energy_of_free_electrons_eV": 3.8, "least_unscreened_plasma_energy_over_polarisations_eV": 2.21, "polarisation_of_plasmon_and_onset": "along c", "lowest_plasmon_eV": 18.64, "interband_onset_eV": null, "reflectance_percent": {"450 nm": 51, "550 nm": 55, "633 nm": 56, "650 nm": 57}, "permittivity_at_633_nm": {"ε1": -2.4, "ε2": 20}, "interband_ε2": {"0.5 eV": 27, "0.75 eV": 21, "1 eV": 19, "1.25 eV": 24, "1.5 eV": 24, "2 eV": 19, "3 eV": 9.6, "5 eV": 4.7}, "plasmonic_quality_−ε1/ε2_at_633_nm": 0.12, "colour_CIELAB": {"L*": 79, "a*": -1, "b*": 4, "C*": 4}, "sunlight_absorbed_by_an_opaque_piece_percent": 45, "daylight_through_a_10_nm_film_percent": 25, "width_of_hyperbolic_range_eV": 0.0, "absorption_of_a_small_sphere_in_water_um2_per_um3": {"400 to 700 nm": 18, "700 to 1350 nm": 4.7}, "mean_interband_ε2_from_800_to_2500_nm": 22}, "structure": {"cell": {"a": 3.574, "b": 14.639, "c": 3.586}, "sites": [["Co", "4c", 0, 0.051, 0.25], ["Co", "4c", 0, 0.4429, 0.25], ["Se", "4c", 0, 0.6612, 0.25]], "relaxed_in": "r²SCAN+rVV10", "starting_structure": "a calculated one from the Alexandria database"}, "ground_state": {"method": "r²SCAN+rVV10", "program": "dft", "energy_above_hull_meV_per_atom": 134, "magnetic_order": "ferromagnetic", "kind_of_order_is_decided_in_this_method": false}, "notes_on_the_results": {"notes": ["The free electrons' plasma energy is 3.80 eV (4.3 along a, 2.2 along b and 4.5 along c). The plasmon is given for light polarised along c, where the crystal conducts best. That polarisation's ε₁ first rises through zero at 1.01 eV, but with an ε₂ of 20 that is too damped to count as a plasmon. The lowest zero that is sharp, or has little loss, is the plasmon at 18.64 eV. By axis, the lowest plasmons are: none under 8 eV (a zero at 0.83 eV is too damped) along a, 5.73 eV (a zero at 0.40 eV is too damped) along b and none under 8 eV (a zero at 1.01 eV is too damped) along c.", "Up to 8 eV, the mean ε₂ of the transitions between bands has a local peak of 28 at 1.7 eV. For light polarised along c, the ε₂ of the transitions between bands is already over 1 at 0.3 eV, the lowest energy that is looked at, so no onset is given. A clear window, in which it stays under 1 just above the plasmon, is looked for only where the plasmon lies under 5 eV.", "At 633 nm, by axis, ε is −3.9 + 22i along a, 7.5 + 15i along b and −11 + 23i along c. Depending on the polarisation, it reflects 58% along a, 44% along b and 66% along c, a contrast of 22 points.", "The absorption of a small sphere of it in water has no strong, clear peak between 0.5 and 5 eV, but rises to 73 μm² per μm³ by 5 eV. The sphere's plasmon needs ε₁ near −3.5 and a small ε₂.", "From 1.64 eV to 4.02 eV, ε₁ is negative for one polarisation and positive for another, and that is the widest of several such stretches. But to count as hyperbolic it has to be larger in size than ε₂ in both, and no such range is 0.05 eV wide. Within that stretch it comes nearest at 1.98 eV, where ε is −3.6 + 21i along a, 7.6 + 16i along b and −11 + 22i along c.", "The remaining notes are on the crystal's structure and ground state.", "The magnetic order is undecided, since the lowest states are too close to rank with confidence."]}, "run_times": {"this_property": ["r²SCAN+rVV10 single point with independent-particle optics (6 atoms, 1,188 k-points, 594-point k-mesh for the optics, 104 bands, k·p interpolation between the k-points, spin-polarised): 75 s on 16 vCPUs (Intel Xeon)."]}}